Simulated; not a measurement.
{"formula": "KNaBeH4", "space_group": "P6_3", "property": "Bader charges", "method": {"name": "r²SCAN, with Bader's analysis of the density", "program": "our DFT code", "known_error": "In our tests on over 100 crystals, our DFT code's and VASP's mean charges of an element differed by 0.01 e in the median, and by about 0.3 e at most, in perchlorates, where our DFT code's match a calculation with all the electrons."}, "notes": ["A Bader charge is not an oxidation state: in a salt it's usually smaller, and in an alloy it also counts how the atoms share the space.", "Our own script averages the atoms' charges, and gives any maximum of the density on a bond between two like atoms of a non-metal or metalloid to those atoms.", "The remaining notes are on the crystal's structure and ground state.", "The gap in r²SCAN is typically 20 to 30% too narrow, by our tests."], "structure": {"cell": {"a": 5.089, "c": 8.713}, "sites": [["K", "2a", 0, 0, 0], ["Na", "2b", "1/3", "2/3", 0.2241], ["Be", "2b", "1/3", "2/3", 0.8045], ["H", "2b", "1/3", "2/3", 0.9718], ["H", "6c", 0.1185, 0.7511, 0.7514]], "relaxed_in": "r²SCAN", "starting_structure": "a calculated one, made by putting other elements into a structure from the Materials Project or the Crystallography Open Database and relaxing it with the learned potential PET-OMat"}, "values": {"mean_charges_e": {"K": 0.82, "Na": 0.85, "Be": 1.61, "H": -0.82}, "mean_basin_volumes_Å3": {"K": 21.9, "Na": 10.3, "Be": 2.3, "H": 15.0}}, "ground_state": {"method": "r²SCAN", "program": "our DFT code", "energy_above_hull_meV_per_atom": 29, "magnetic_order": "none"}, "notes_on_the_results": {"notes": ["The basins leave out 3% of the cell, where the density is under 0.001 electrons per bohr³."]}, "run_times": {"this_property": ["Our DFT code, r²SCAN single point with Bader charges (14 atoms, 320 k-points): 11 s on 4 vCPUs (Intel Xeon)."]}}